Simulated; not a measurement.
{"property": "capture of carriers at a defect's level", "host": "monoclinic HfO₂", "formula": "HfO2", "space_group": "P2_1/c", "defect": "Hg on a site of Hf", "symbol": "Hg_Hf", "level": "(-3/-4)", "method": "Every value is calculated by DFT, and not measured, in our plane-wave PAW DFT code. Each is under its method's name: the screened hybrid HSE06; DD-r²SCAN, which is r²SCAN with a share of 1/ε∞ = 0.22 of unscreened exact exchange; the middle-range hybrid HISS; or plain r²SCAN, whose gap is too narrow. The cell has 144 sites, on r²SCAN's lattice, with one mean-value k-point and smooth cutoffs centred on 510 eV (HSE06 and HISS) and 540 eV (DD-r²SCAN and r²SCAN). Each charge's start came from a search of many sites, shapes and spins in r²SCAN and HSE06. HSE06 relaxed those starts. To find two states that a downhill path joins, one charge's structure is then given the other charge and relaxed. Each method relaxed both states at those spins, and followed each along the line through the minima, with closed shells kept unpolarised. Lower electronic states were searched for at both minima's structures, and not at the other points. The points take a looser SCF tolerance than the default, which moved a test's energy by under 0.2 meV. Where the carrier leaves its orbital on the defect, the difference of the two curves is extended as a straight line. Levels have Kumagai and Oba's correction (Phys. Rev. B 89, 195205), and count from that method's own band edges. The ions beyond the cell are added, as a second vibration that a point charge displaces, to the relaxation energies, Huang–Rhys factors, light, barriers and cross-sections. Cross-sections follow Alkauskas, Yan and Van de Walle (Phys. Rev. B 90, 075202), on each method's anharmonic curves. All take HSE06's electron–phonon coupling with the bands within 26 meV of the edge, uncorrected for the cell's charge, and a point charge's Sommerfeld factor at HSE06's harmonic mean mass. That analysis is by our own code. There is no spin–orbit coupling, dispersion term, vibrational entropy or narrowing of the gap by vibrations.", "lab_check": {"result": "This kind missed most of the marks that were set before it was compared with measurements. Only its levels passed. The figures are HSE06's, mostly for Si, Ge and GaN, and no gate oxide or silicon nitride was checked.", "levels": "Passed in HSE06 and DD-r²SCAN, and missed in the other two. 55 of 57 were found, and missed by 0.13 eV on average (10% of the gap), and by up to 0.67. DD-r²SCAN's missed by 0.13, HISS's by 0.18 and r²SCAN's by 0.28. Differences within a host missed by 0.14 eV, which is 90% of their mean size, though those over 0.2 eV had the right sign in 93% of pairs. The only three in oxides (Ga₂O₃ and ZnO) were all about 0.4 eV too shallow (34 to 71% of their depth). HSE06's gaps of GaN and AlN are 8% too narrow, and the other hybrids' 5 to 16% too wide. Oxides' gaps may be further off.", "relaxation_energies": "Missed. 20 were too large by 0.17 eV on average (53% of the measured mean), as an offset and not a factor, and the other hybrids' were larger still. In GaN about 0.07 eV of that comes from how the measured ones are defined. Changes within a host were good to 28%, and those over 0.1 eV had the right sign in 96% of pairs. Ten phonon energies were 37% too low, largely as they leave out the ions beyond the cell.", "light": "Missed. All 16 energies were too low, by 0.45 eV on average (17%; DD-r²SCAN's missed by 12% and HISS's by 11%) and by up to 1.3 in ZnO, though changes over 0.2 eV within a host all had the right sign. Ten widths in GaN were within 11% on average, but their order was unreliable.", "cross_sections": "Missed badly. 30 of 44 got a value. The 16 that release under three times their relaxation energy were off by a median factor of 10, and by up to 10⁵. The other 14 were off by a median factor of about 6,000, and by up to 10¹⁰ or more, nearly all too low, as were all 7 at attractive centres.", "barriers": "Missed. The cross-sections' own had a value for only 11, which missed by 0.02 eV on average, or as much as their size. Of the 16 classical barriers on the curves, 8 were under 0.1 eV, and the rest were 0.12 to 2.3 eV. So a high barrier or a small cross-section here doesn't show that the real capture is slow."}, "known_error": "A random sample, of 69 levels of 25 defects, was repeated in HSE06 in a cell about twice as large, at one k-point. In gaps over 2 eV the levels moved by 0.3% of the gap on average, the relaxation energies by 1.5% of their mean and the barriers by 5% of theirs. In narrower gaps those were 1.3%, 7% and 27%, the last mostly in a few cases. Cross-sections typically moved under twofold, but at worst by over 10⁵ (in Ge). By the later, fuller set of those repeats, about one in nine distances between the minima, and one in seven Huang–Rhys factors, moved by 10% or more. Searching 26 crossings in all coordinates changed their barriers by about 20% of their mean, and lowered 5 by over 0.1 eV. In a small cell, VASP's HSE06 repeated 172 sums of the two relaxation energies to 0.3% of their mean in the wider gaps, and to 0.5% in the narrower. In one more it ended in another electronic state, and was 55% higher. A barrier that rests on an extended curve is rough. Searching 47 defects again, with three times the random moves, found a state that was over 0.1 eV lower at 5 of their 154 stable charges (3%), all in oxides.", "definitions": "Q is the mass-weighted distance along the straight line from the higher charge's minimum (x = 0) to the lower's (x = 1). A charge's relaxation energy is its energy at the other's structure above its own minimum. Its phonon energy is from the cell's curvature along Q about that minimum, and its Huang–Rhys factor counts the phonons in its relaxation. A barrier on the curves is the least classical energy at which the two states meet, with the carrier at its band's edge. Tunnelling or a crossing off the line can make a real activation energy far lower, and a repulsive centre's field adds to it. Marcus's is (released − λ)²/4λ, for the mean relaxation energy λ, where the two are within twofold. A capture is inverted if it releases more than the final charge's relaxation energy. Light's energies are vertical ones, between the level and that band's edge. They're given where they lie in the gap and both charges keep the carrier on the defect, and don't show that it glows. A width is at half height, for a Gaussian. It takes one vibration along the line for all those in the cell, and so is narrower than they would give wherever soft and stiff ones both take part. A cross-section is for direct capture by many phonons alone, into one final structure, and is the coefficient over √(3kT/m), with the density-of-states mass. It leaves out capture through excited or hydrogen-like states, other vibrations, Auger capture and light, so a real one can be far larger. The carrier is taken to be in its band, though many oxides trap holes by themselves. A host's atom between the sites, with an empty site beside it, has sometimes just swung aside by about 1 Å, with its bonds whole. A small v is a vacancy.", "notes_with_values_in_HSE06_unless_they_name_another_method": ["In this host HSE06 traps a hole with no defect, about 0.11 eV from its band's edge. So a defect binds one only by as much as its level is deeper than that.", "Some of these results are doubtful; see the notes after them."], "band_gap_eV": {"HSE06": 5.72, "DD-r²SCAN": 6.58, "HISS": 6.58, "r²SCAN": 4.59}, "level_above_valence_band_eV": {"HSE06": 5.0, "DD-r²SCAN": 5.51, "HISS": 5.77, "r²SCAN": 4.13}, "distance_between_the_minima_u½Å": {"HSE06": 15.72, "DD-r²SCAN": 15.96, "HISS": 15.64, "r²SCAN": 15.8}, "longest_move_of_an_atom_Å": {"HSE06": 1.09, "DD-r²SCAN": 1.11, "HISS": 1.12, "r²SCAN": 1.06}, "part_of_each_relaxation_energy_from_ions_beyond_the_cell_eV": 0.28, "states": [{"charge": -3, "net_spin_μB": 1, "structure_in_HSE06": "One Hg lies on a 7-fold site of Hf, with 7 O at 2.27 to 2.64 Å.", "relaxation_energy_eV": {"HSE06": 1.95, "DD-r²SCAN": 2.04, "HISS": 2.14, "r²SCAN": 1.79}, "phonon_energy_meV": {"HSE06": 14, "DD-r²SCAN": 14, "HISS": 14, "r²SCAN": 14}, "Huang_Rhys_factor": {"HSE06": 120.0, "DD-r²SCAN": 130.0, "HISS": 130.0, "r²SCAN": 110.0}}, {"charge": -4, "net_spin_μB": 0, "structure_in_HSE06": "One O lies between the sites, with 3 Hf at 2.05 to 2.27 Å and 2 O at 2.38 to 2.60 Å. One Hg lies 0.84 Å from a 7-fold site of Hf, with 5 O at 2.18 to 2.79 Å and 2 Hf at 2.78 to 2.83 Å. A 3-fold site of O is empty, 1.40 Å from the O and 1.51 Å from the Hg. Those two atoms are 2.79 Å apart.", "relaxation_energy_eV": {"HSE06": 1.48, "DD-r²SCAN": 1.55, "HISS": 1.63, "r²SCAN": 1.27}, "phonon_energy_meV": {"HSE06": 18, "DD-r²SCAN": 19, "HISS": 19, "r²SCAN": 18}, "Huang_Rhys_factor": {"HSE06": 68.0, "DD-r²SCAN": 72.0, "HISS": 73.0, "r²SCAN": 59.0}}], "electron_capture": {"reaction": "Hg_Hf(-3) + e⁻ → Hg_Hf(-4)", "centre": "repulsive", "energy_released_eV": {"HSE06": 0.72, "DD-r²SCAN": 1.07, "HISS": 0.8, "r²SCAN": 0.46}, "Marcus's_barrier_eV": {"HSE06": 0.14, "DD-r²SCAN": 0.07, "HISS": 0.15, "r²SCAN": 0.19}, "absorbed_light_that_frees_the_carrier_eV": {"HSE06": 2.67, "DD-r²SCAN": 3.12, "HISS": 2.94, "r²SCAN": 2.25}, "doubts_on_the_cross_section": "A point charge overstates the repulsion of so heavy or weakly screened a carrier.", "direct_multiphonon_cross_section_at_300_K_cm²": {"HSE06": "under 1e-24", "DD-r²SCAN": 1e-21, "HISS": "under 1e-24", "r²SCAN": "under 1e-24"}, "in_HSE06": {"coupling_eV_per_u½Å": 0.026, "coupling_taken_at": "Hg_Hf(-4)", "Sommerfeld_factor_at_300_K": 4.6e-06}}, "hole_capture": {"reaction": "Hg_Hf(-4) + h⁺ → Hg_Hf(-3)", "centre": "attractive", "energy_released_eV": {"HSE06": 5.0, "DD-r²SCAN": 5.51, "HISS": 5.77, "r²SCAN": 4.13}, "barrier_on_the_curves_eV": {"HSE06": "over 2.5", "DD-r²SCAN": "over 2.5", "HISS": "over 2.5"}, "Marcus's_barrier_eV": {"HSE06": 1.57, "DD-r²SCAN": 1.91, "HISS": 2.01, "r²SCAN": 1.1}, "emitted_light_eV": {"HSE06": 3.05, "DD-r²SCAN": 3.46, "HISS": 3.63, "r²SCAN": 2.34}, "its_width_at_0_K_eV": {"HSE06": 0.44, "DD-r²SCAN": 0.44, "HISS": 0.45, "r²SCAN": 0.43}, "doubts_on_the_cross_section": "An attractive centre often captures much faster through its hydrogen-like states.", "direct_multiphonon_cross_section_at_300_K_cm²": {"HSE06": "under 1e-24", "DD-r²SCAN": "under 1e-24", "HISS": "under 1e-24", "r²SCAN": "under 1e-24"}, "in_HSE06": {"coupling_eV_per_u½Å": 0.011, "coupling_taken_at": "Hg_Hf(-3)", "Sommerfeld_factor_at_300_K": 60.0}}, "agreement_between_methods": {"the_level_lies": {"in the gap's upper half": "HSE06, DD-r²SCAN, HISS and r²SCAN"}, "the_lower_barrier_on_the_curves_is": {"the electron's": "HSE06, DD-r²SCAN, HISS and r²SCAN"}, "the_electron's_capture_is": {"not inverted": "HSE06, DD-r²SCAN, HISS and r²SCAN"}, "the_hole's_capture_is": {"inverted": "HSE06, DD-r²SCAN, HISS and r²SCAN"}, "range_of_λ_among_the_hybrids_as_percent_of_its_mean": 9}, "atoms_in_HSE06": {"orbital_that_takes_the_carrier": "By Löwdin's projections at x = 0.5 and one k-point, which can make like atoms differ, it has 42% on Hg1 (mostly s), 11% on Hf2 (mostly d), 6% on O2 (mostly p) and 5% on O7 (mostly p), and 4% on the half of the atoms that is furthest from the defect.", "bonds_and_near_distances_that_change_most_Å_from_-3_to_-4": ["O4–Hf3 3.484 → 2.274", "Hf2–Hg1 3.538 → 2.781", "O3–Hg1 2.385 → 3.125", "Hf1–Hg1 3.305 → 2.834", "O9–Hf1 2.345 → 2.566", "Hf1–O8 2.279 → 2.468"], "columns": "atom | place at x = 0, in Å from the defect's middle | move to x = 1, in Å | moments at x = 0 and 1, in μB | Bader charges likewise", "nearest_atoms": ["Hg1 | 0.00 0.00 0.00 | 0.27 -0.72 0.51 | 0.46 0.00 | 0.66 0.14", "O1 | 2.02 0.97 0.39 | -0.24 0.14 0.15 | 0.05 0.00 | -1.29 -1.29", "O2 | 1.14 -1.89 -0.67 | 0.35 0.35 -0.43 | 0.05 0.00 | -1.28 -1.28", "O3 | -0.84 1.57 -1.58 | 0.09 -0.10 0.12 | 0.06 0.00 | -1.35 -1.36", "O4 | 0.74 -0.75 2.30 | -0.29 0.38 0.98 | 0.03 0.00 | -1.31 -1.36", "O5 | -1.35 1.65 1.38 | 0.08 -0.09 -0.05 | 0.04 0.00 | -1.36 -1.36", "O6 | -1.33 -1.31 -1.79 | 0.11 0.07 0.11 | 0.04 0.00 | -1.38 -1.38", "O7 | -1.85 -1.39 1.26 | -0.25 -0.04 0.06 | 0.04 0.00 | -1.38 -1.36", "Hf2 | -0.49 -2.24 2.70 | -0.03 0.06 0.05 | 0.01 0.00 | 2.74 2.62", "O8 | 3.54 -1.25 1.06 | -0.03 0.01 -0.04 | 0.00 0.00 | -1.42 -1.43", "O9 | 4.20 1.47 1.29 | -0.06 0.01 -0.05 | 0.01 0.00 | -1.41 -1.41", "Hf3 | -0.90 -0.11 5.31 | 0.14 -0.01 -0.12 | 0.00 0.00 | 2.75 2.75"]}, "curves_in_HSE06": {"columns": "x | Q in u½Å | the cell's energy in eV above its own minimum, of Hg_Hf(-3) | of Hg_Hf(-4). Brackets mark a point that the curve leaves out, as one charge's electrons are changing their state there or before it, and a dash one that wasn't obtained.", "points": ["-0.54 | -8.48 | 2.630 | (3.883)", "-0.41 | -6.52 | 1.427 | (2.655)", "-0.29 | -4.55 | 0.630 | (1.845)", "-0.17 | -2.74 | 0.207 | (1.417)", "0.00 | 0.00 | 0.000 | 1.195", "0.10 | 1.57 | 0.050 | 1.214", "0.20 | 3.14 | 0.170 | 1.266", "0.30 | 4.71 | 0.319 | 1.286", "0.40 | 6.29 | 0.461 | 1.225", "0.50 | 7.86 | 0.581 | 1.070", "0.60 | 9.43 | 0.689 | 0.837", "0.70 | 11.00 | 0.813 | 0.563", "0.80 | 12.57 | 0.989 | 0.293", "0.90 | 14.14 | 1.258 | 0.085", "1.00 | 15.72 | 1.664 | 0.000", "1.13 | 17.81 | 2.510 | 0.203", "1.22 | 19.23 | 3.347 | 0.637", "1.32 | 20.70 | 4.528 | 1.441", "1.41 | 22.10 | 6.039 | 2.654"]}, "host_crystal": {"primitive_cell_Å": ["5.1136 0.0000 -0.0068", "0.0000 5.1816 0.0000", "-0.8647 0.0000 5.2237"], "supercell_matrix": [[-1, 2, -1], [1, 2, 1], [2, -1, -1]], "nearest_image_Å": 12.4, "means_over_directions_in_r²SCAN": {"optical_permittivity": 4.55, "static_permittivity": 17.6, "mean_longitudinal_optical_phonon_meV": 83}, "masses_of_one_band_and_valley_in_HSE06": {"electron": {"density_of_states": 1.6, "harmonic_mean": 1.3}, "hole": {"density_of_states": 3.1, "harmonic_mean": 2.7}}}, "notes_on_the_results": {"notes_with_values_in_HSE06_unless_they_name_another_method": ["Hg_Hf(-3) is never the lowest charge (a negative U), by at least 0.96 eV: -2 and -4 are equal at 4.94 eV from the valence band's edge.", "This Hg_Hf(-4) lies 1.02 eV above the lowest that was found at that charge, and so is metastable. The level between the two charges' lowest states is at 3.98 eV from the valence band's edge.", "In HSE06, DD-r²SCAN and HISS an atom moves by over 0.6 Å, so one straight vibration describes the change only roughly.", "In r²SCAN the relaxation energy of Hg_Hf(-4) is from a calculated point that the curves leave out, where the carrier has partly spread. The extended curve passes above it, at 1.55 eV, since the spreading lowers that point and the extension can overshoot.", "In r²SCAN a curve has a hump between the minima, so the straight line is a poor path, and its barriers, phonon energies and cross-sections may be far off."]}, "run_times": ["HSE06 relaxation and search for lower electronic states in our DFT code (144 atoms): 33 s on one H100.", "HSE06 relaxation and search for lower electronic states in our DFT code, 3 runs (144 atoms): 38 to 44 s each on one H200.", "HSE06 in our DFT code: both charges' relaxations, the points of both curves, and the searches for lower electronic states (144 atoms): 338 s on one H200.", "HSE06 relaxation of the perfect supercell, and band edges in the primitive cell, in our DFT code (144 atoms): 19 s on one H200.", "HSE06 electron–phonon couplings with the band edges in our DFT code (144 atoms): 151 s on one H200.", "DD-r²SCAN in our DFT code: both charges' relaxations, the points of both curves, and the searches for lower electronic states (144 atoms): 398 s on one H200.", "DD-r²SCAN relaxation of the perfect supercell, and band edges in the primitive cell, in our DFT code (144 atoms): 17 s on one H200.", "HISS in our DFT code: both charges' relaxations, the points of both curves, and the searches for lower electronic states (144 atoms): 375 s on one H200.", "HISS relaxation of the perfect supercell, and band edges in the primitive cell, in our DFT code (144 atoms): 49 s on one H200.", "r²SCAN in our DFT code: both charges' relaxations, the points of both curves, and the searches for lower electronic states (144 atoms): 1,372 s on 32 vCPUs (AMD EPYC).", "r²SCAN relaxation of the perfect supercell, and band edges in the primitive cell, in our DFT code (144 atoms): 20 s on 32 vCPUs (AMD EPYC)."]}